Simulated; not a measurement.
{"formula": "Na4LiPa3Se8", "space_group": "R-3m", "property": "electric field gradients and quadrupole couplings", "method": {"name": "r²SCAN+rVV10", "program": "dft", "known_error": "In our tests on 74 crystals, none a known magnet or with a U, 83 quadrupole couplings lay typically 10% from the measured ones, but small ones can be far off, and in four salts with nearly degenerate d orbitals Fe's Mössbauer splittings were mostly 1.6 to 3 times too large."}, "notes": ["The gradients are for atoms at rest. Vzz is the tensor's principal value of largest size. A coupling is the size of eQVzz/h, for the isotope's tabulated quadrupole moment Q (Stone, IAEA, INDC(NDS)-0833, 2021). A site's number counts its element's sites in the structure's order.", "Spin–orbit coupling is left out, which can move the gradients at and beside Pa. In our tests it moved some heavy elements' by next to nothing, and Bi's in Bi₂Se₃ by over half.", "The gradients are those of the magnetic state, whose order, uneven filling of the orbitals or slight distortion can give a site a gradient or an asymmetry that the structure's symmetry forbids. Where it makes a site's atoms differ, the largest is given. An NQR line leaves out the hyperfine field of that order, which would split it.", "The remaining notes are on the crystal's structure and ground state.", "Few compounds of Pa have been made, so a missing competing phase is likelier than usual.", "A partly filled 5f shell has several states in r²SCAN, and a calculation can end in one that is up to 0.1 eV per atom above the lowest, with another gap and another ranking of the magnetic orders.", "r²SCAN puts the filled 5f levels of protactinium too high and the empty ones too low, which can close a gap, and then makes its magnetic order unreliable.", "r²SCAN+rVV10 can give a metal moments that are too large, or that the real one lacks, and can choose the wrong order."], "caution": "Some of these results are doubtful; see the notes after them.", "values": {"sites": {"Na1": {"Vzz_1e21_V_per_m2": -0.18, "asymmetry": 0.0, "Vzz_axis": "along c", "isotope": "23Na", "quadrupole_coupling_size_MHz": 0.453, "highest_NQR_line_MHz": 0.227}, "Na2": {"Vzz_1e21_V_per_m2": -0.13, "asymmetry": 0.86, "Vzz_axis": "at 70° to its shortest bond (to Se)", "isotope": "23Na", "quadrupole_coupling_size_MHz": 0.331, "highest_NQR_line_MHz": 0.185}, "Li": {"Vzz_1e21_V_per_m2": 0.01}, "Pa": {"Vzz_1e21_V_per_m2": null}, "Se1": {"Vzz_1e21_V_per_m2": 0.2, "asymmetry": 0.0}, "Se2": {"Vzz_1e21_V_per_m2": 0.79, "asymmetry": 0.5}}}, "structure": {"cell": {"a": 8.243, "c": 20.703}, "sites": [["Na", "3a", 0, 0, 0], ["Na", "9e", 0.5, 0, 0], ["Li", "3b", 0, 0, 0.5], ["Pa", "9d", 0.5, 0, 0.5], ["Se", "6c", 0, 0, 0.2469], ["Se", "18h", 0.166, 0.834, 0.0889]], "relaxed_in": "r²SCAN+rVV10", "starting_structure": "a calculated one from the Alexandria database"}, "ground_state": {"method": "r²SCAN+rVV10", "program": "dft", "energy_above_hull_meV_per_atom": 34, "magnetic_order": "ferromagnetic", "kind_of_order_is_decided_in_this_method": false}, "notes_on_the_results": {"notes": ["In 10²¹ V/m², Vzz comes out as +7.73 (asymmetry 0.55) at Pa. That isn't given as a value, since the f shell may be partly filled, and this calculation can't be relied on for which of its orbitals are filled.", "At Li, Se1 and Se2, a coarser mesh of k-points may change the gradient by up to a quarter, or by 0.04 × 10²¹ V/m² where it is small.", "At Li the asymmetry comes out as 0.00, and 7Li's coupling and highest NQR line as 0.0062 and 0.0031 MHz. Only Vzz is given as a value, and it shows only that the gradient is near zero, since in a metal so small a one may be mostly the k-mesh's noise.", "Where the asymmetry is near 1, Vzz's sign and axis say little.", "The remaining notes are on the crystal's structure and ground state.", "The ground state's moments on protactinium are the spins alone, without the orbital moments that spin–orbit coupling brings. The real moments on protactinium, and their order, may be quite different, or they may vanish.", "The magnetic order is undecided, since the lowest states are too close to rank with confidence.", "Spin–orbit coupling takes the ground state's density of states at the Fermi level from 0.42 to 0.50 per eV per atom."]}, "run_times": {"this_property": ["r²SCAN+rVV10 single point with electric field gradients, 2 runs (16 atoms, spin-polarised): 1.7 min (6×6×6 k-mesh) and 2.8 min (8×8×8 k-mesh) on 16 vCPUs (Intel Xeon)."]}}